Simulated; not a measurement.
{"formula": "Ni2ZrSn", "space_group": "Fm-3m", "property": "sound speeds, the Debye temperature, and rough estimates of the thermal conductivity", "method": {"name": "Christoffel's equation for sound, starting from the crystal as relaxed in optB86b-vdW", "program": "VASP 6.6.1", "run_in": "optB86b-vdW", "by_quantity": ["Debye temperature, longitudinal speed of sound, transverse speed of sound: optB86b-vdW, from the elastic constants"], "in_general": "The elastic constants, from strained cells in the ground state's own method, give the speeds and the Debye temperature. Cahill's model gives the conductivity of a glass, and Slack's formula a rough one for the crystal, with no scattering calculated and the anharmonicity guessed from Poisson's ratio. In our test on 51 measured crystals, with r²SCAN's elastic constants, Slack's was typically off by a factor of 2.6, either way. The ground state's own program gives the stresses. Our own scripts fit the elastic constants to them, and apply the published formulas."}, "structure": {"cell": {"a": 6.269}, "sites": [["Ni", "8c", 0.25, 0.25, 0.25], ["Zr", "4a", 0, 0, 0], ["Sn", "4b", 0.5, 0.5, 0.5]], "relaxed_in": "optB86b-vdW", "starting_structure": "a measured one from the Crystallography Open Database"}, "values": {"longitudinal_sound_speed_of_a_polycrystal_in_km/s": 5.03, "shear_sound_speed_of_a_polycrystal_in_km/s": 2.36, "Debye_mean_of_the_sound_speeds_in_km/s": 2.62, "highest_sound_speed_in_any_direction_in_km/s": 5.38, "lowest_sound_speed_in_any_direction_in_km/s": 1.76, "acoustic_impedance_of_a_polycrystal_in_MRayl": 44.4, "Debye_temperature_from_the_elastic_constants_in_K": 314, "least_lattice_thermal_conductivity_at_300_K_by_Cahill's_model_in_W/(m_K)": 0.8, "lattice_thermal_conductivity_at_300_K_by_Slack's_formula_in_W/(m_K)": null}, "notes_on_the_results": {"notes": ["Sound, from the elastic constants by VASP's optB86b-vdW: in a polycrystal 5.03 km/s lengthwise and 2.36 in shear, from a bulk modulus of 157 GPa, a shear modulus of 49.3 GPa and a density of 8.83 g/cm³. Its acoustic impedance is 44.4 MRayl.", "The three waves' speeds in km/s are 4.69, 2.88 and 2.88 along a. Over all directions they range from 1.76 to 5.38.", "Debye temperature: 314 K, from a mean speed of 2.62 km/s, which is over the single crystal's directions and weights the slowest waves most.", "Cahill's model gives 0.80 W/(m K) at 300 K for the conductivity that its lattice would have as a glass, which is roughly the least that it could have.", "In optB86b-vdW it is a metal, whose electrons carry and scatter heat, so Slack's estimate is left out."]}, "run_times": {"this_calculation": ["The learned potential PET-OMat, finite-difference Hessian to precondition DFT's relaxation, 2 runs (4 atoms): 9 to 11 s each on 4 vCPUs (Intel Xeon).", "VASP, optB86b-vdW relaxation in a fixed cell for the elastic constants, 2 runs (4 atoms, 17×17×17 k-mesh, 2 steps): 9.2 to 11 min each on 16 vCPUs.", "Together these used 5.5 vCPU-hours."]}}